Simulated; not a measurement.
{"formula": "KNa2AlP2", "space_group": "Ibam", "property": "electric field gradients and quadrupole couplings", "method": {"name": "r²SCAN+rVV10", "program": "dft", "known_error": "In our tests on 74 crystals, 83 quadrupole couplings of various elements lay typically 10% from the measured ones, and within 25% four times in five, though small ones can be far off."}, "notes": ["The gradients are for atoms at rest. Vzz is the tensor's principal value of largest size. A coupling is the size of eQVzz/h, for the isotope's tabulated quadrupole moment Q (Stone, IAEA, INDC(NDS)-0833, 2021).", "The remaining notes are on the crystal's structure and ground state.", "The gap in r²SCAN+rVV10 is typically 20 to 30% too narrow, by our tests."], "structure": {"cell": {"a": 7.714, "b": 12.462, "c": 6.183}, "sites": [["K", "4a", 0, 0, 0.25], ["Na", "8j", 0.1567, 0.3016, 0], ["Al", "4b", 0.5, 0, 0.25], ["P", "8j", 0.1742, 0.6026, 0]], "relaxed_in": "r²SCAN+rVV10", "starting_structure": "a calculated one from the Open Quantum Materials Database"}, "values": {"sites": {"K": {"Vzz_1e21_V_per_m2": -4.75, "asymmetry": 0.24, "isotope": "39K", "quadrupole_coupling_size_MHz": 6.92, "highest_NQR_line_MHz": 3.49}, "Na": {"Vzz_1e21_V_per_m2": -2.0, "asymmetry": 0.33, "isotope": "23Na", "quadrupole_coupling_size_MHz": 5.02, "highest_NQR_line_MHz": 2.55}, "Al": {"Vzz_1e21_V_per_m2": -0.063, "asymmetry": 0.53, "Vzz_axis": "along c", "isotope": "27Al", "quadrupole_coupling_size_MHz": 0.223, "highest_NQR_line_MHz": 0.064}, "P": {"Vzz_1e21_V_per_m2": -2.9, "asymmetry": 0.2}}}, "ground_state": {"method": "r²SCAN+rVV10", "program": "dft", "energy_above_hull_meV_per_atom": 67, "magnetic_order": "none"}, "notes_on_the_results": {"notes": ["By Löwdin's projections, Al's p orbital along the axis of Vzz holds 0.58 electrons, and the two across it 0.68 each on average. These counts move charge from anions to cations, so they compare only between sites with like neighbours, and to about 0.03 electron. In our tests an imbalance of under 0.2 electron followed the gradient poorly."]}, "run_times": {"this_property": ["r²SCAN+rVV10 single point with electric field gradients (12 atoms, 135 k-points): 32 s on 4 vCPUs (Intel Xeon).", "r²SCAN+rVV10 single point (12 atoms, 135 k-points): 26 s on 4 vCPUs (Intel Xeon).", "Together these used 3.9 vCPU-minutes."]}}